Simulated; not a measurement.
{"material": "amorphous SiO₂/largely crystalline HfO₂ with an oxide layer of 50% Bi and 50% Ca", "family": "dipole layers between amorphous silica and largely crystalline hafnia", "design": {"dopant": "Ca", "codopant": "Bi", "share": 50}, "added_cations_1e14_per_cm2": {"Bi": 3.63, "Ca": 3.63}, "method": "Learned potentials made this structure. NEP89 quenched the two films, and PET-MAD relaxed them, and then, with every mass set to 25 u, melted the middle of the stack at 5000 K, held it at 3200 K for 4.5 ps, cooled it to 1400 K in 9 ps and then to 100 K, and relaxed it. r²SCAN at 500 eV (PAW, Γ point, dipole correction) then relaxed it for up to 12 steps, towards 0.12 eV/Å. Atoms tagged 0 stayed where the potentials put them, and those tagged 2 moved as one body. The undoped stacks' and crystalline oxides' values were calculated beforehand in the DFT code, with the same PAW files. A threshold shift is the vacuum step of a blank, which is the same stack with a layer of HfO₂, less this stack's.", "check_against_measurements": "This method missed its check: for six elements, differences between mean shifts were 0.32 V off, where 0.25 was allowed and predicting no change gives 0.44. That supports a large change's direction, and not its size. The other quantities are unchecked. No measured shift was compared for Bi. No measured shift was compared for Ca.", "limits": "There is no silicon channel, gate metal or fixed charge, and the layer was put at the interface by hand. The potentials have no explicit long-range electrostatics. PET-MAD's energies favour large dipoles more than r²SCAN's do, so it probably exaggerates differences between layers. The slab's free faces can set its gap. The melt's height is fixed by an assumed volume for each oxide, which the added thickness mostly repeats.", "note": "This is one small glass. Its step scatters from glass to glass by 0.6 to 1.2 V, depending on the layer, so only the mean of many is a prediction. A state's shares are as the DFT code divides it among the atoms, and another division would give other shares.", "zero_of_the_shifts": "The blank only adds HfO₂ to HfO₂, which should shift nothing, yet its vacuum step lies 0.26 ± 0.05 V from that of the stack with no layer, for an unknown cause. So the zero of these shifts is unsure by about that much, and those from the blank were mostly more negative than the measured ones.", "threshold_shift_of_all_cells_V": {"mean": -0.897, "standard_error": 0.081, "cells": 127, "mean_from_the_stack_with_no_layer": -0.626}, "r2SCAN": {"vacuum_step_hafnia_less_silica_eV": -1.853, "slab_gap_eV": 3.872, "highest_filled_state_shares": {"O": 0.85, "Si": 0.02, "Hf": 0.01, "Ca": 0.0, "Bi": 0.11}, "lowest_empty_state_shares": {"O": 0.4, "Si": 0.0, "Hf": 0.55, "Ca": 0.0, "Bi": 0.05}, "threshold_shift_V": 0.227, "largest_force_left_eV_per_angstrom": 0.106, "dopants": {"Bi": {"effective_coordination_number": 3.33, "oxygen_bond_angstrom": 2.156, "share_of_its_oxygens_on_Si": 0.69, "share_of_its_oxygens_on_Hf": 0.38}, "Ca": {"effective_coordination_number": 6.31, "oxygen_bond_angstrom": 2.409, "share_of_its_oxygens_on_Si": 0.38, "share_of_its_oxygens_on_Hf": 0.83}}, "Si_O_Si_bridges": 40, "oxygens_on_one_Si": 16, "O_O_bonds": 0}, "structure_from_the_learned_potentials": {"cell_angstrom": [10.5, 10.5, 29.0], "elements": "O Si O O O O O O O O O O O Si Si Si O O Si Si O O O O Si Si O Si Si O Si O Si O O O O Si O Si Si O O O Si O O O O O Si O O O O O O O Si O Si O Si O O Si Si Si Si O O O O Hf O O O Hf O O O Hf O O Hf O O Hf Hf O O Hf O O O O Hf O O O O Hf Hf O Hf O Hf Hf O Hf O O O Hf O O Hf O O Hf O O O Hf Hf O Hf O O O O Hf Hf O O Hf O O O O O Hf O O O Ca O O Bi Ca O Ca O O Bi Bi O O O Bi O Ca", "tags": "100110001110111100110010000011100110110001111101011010011110000111001100121121222111221122211111122121222221211212221121221121112212211221112221111111111111111111", "positions_angstrom": [[6.12, 1.277, 15.569], [8.002, 7.991, 6.004], [7.133, 3.147, 7.375], [7.987, 6.506, 9.424], [0.572, 4.389, 9.552], [8.863, 3.274, 5.467], [6.727, 7.056, 5.617], [1.797, 2.548, 8.454], [8.373, 8.31, 12.264], [4.884, 6.229, 12.925], [1.346, 6.797, 10.354], [3.029, 1.208, 6.54], [1.89, 9.588, 10.917], [4.912, 0.94, 16.56], [8.667, 2.705, 13.845], [2.252, 7.982, 10.97], [7.755, 9.486, 5.342], [6.931, 1.698, 5.118], [5.942, 5.366, 12.04], [2.731, 8.64, 13.801], [6.109, 5.636, 7.75], [7.339, 0.576, 7.478], [1.975, 10.1, 13.616], [2.779, 5.827, 8.355], [5.842, 5.8, 6.163], [6.678, 1.872, 8.245], [9.803, 2.257, 7.922], [6.895, 0.259, 5.919], [4.676, 8.969, 9.459], [7.436, 5.857, 12.469], [8.035, 7.101, 13.326], [10.271, 7.116, 8.135], [10.006, 3.238, 6.604], [4.373, 8.879, 13.697], [5.698, 3.805, 12.366], [5.298, 10.439, 5.922], [5.765, 5.586, 10.428], [8.452, 1.778, 10.826], [10.113, 4.796, 7.05], [2.876, 5.554, 6.756], [8.895, 7.682, 8.793], [7.268, 2.133, 9.744], [10.295, 10.088, 12.182], [5.105, 10.056, 10.578], [9.1, 9.406, 11.35], [8.335, 2.528, 12.243], [8.03, 8.326, 7.588], [2.868, 4.665, 10.804], [1.516, 6.285, 6.171], [6.921, 7.763, 14.306], [1.346, 0.05, 12.117], [4.183, 9.732, 8.087], [8.115, 0.186, 11.091], [0.881, 2.665, 5.955], [4.234, 6.1, 6.032], [9.389, 8.756, 9.907], [5.066, 4.028, 16.023], [3.607, 7.948, 10.119], [1.916, 5.377, 9.733], [3.01, 3.944, 6.562], [10.464, 6.344, 6.711], [6.355, 4.455, 5.347], [4.367, 0.51, 7.125], [9.307, 6.644, 14.159], [9.992, 2.047, 10.327], [6.376, 6.392, 9.169], [2.219, 2.569, 6.874], [7.271, 3.165, 5.762], [0.302, 2.827, 9.139], [5.856, 7.925, 9.083], [9.401, 7.14, 5.705], [5.075, 1.674, 8.028], [0.068, 9.365, 16.539], [9.13, 10.086, 23.454], [3.9, 2.116, 20.318], [1.927, 9.801, 18.57], [5.63, 8.622, 22.061], [5.698, 6.094, 19.633], [2.13, 0.845, 21.874], [2.131, 3.37, 22.063], [7.381, 0.879, 23.83], [9.274, 0.37, 16.262], [0.766, 4.561, 19.149], [0.559, 1.539, 16.259], [7.379, 7.504, 22.351], [3.879, 6.13, 23.822], [7.076, 10.195, 19.513], [3.612, 3.549, 17.333], [2.131, 10.087, 23.456], [3.882, 8.938, 23.882], [9.128, 0.839, 21.871], [5.62, 1.068, 19.803], [7.352, 2.13, 20.245], [2.553, 8.098, 15.274], [6.926, 4.86, 18.822], [9.518, 9.561, 19.207], [5.332, 2.835, 14.294], [3.881, 0.88, 23.826], [2.131, 8.62, 22.063], [4.114, 10.126, 19.798], [5.631, 6.096, 21.869], [2.1, 5.936, 19.689], [3.88, 2.255, 22.355], [9.13, 3.365, 22.066], [5.63, 4.839, 23.451], [7.377, 3.689, 23.881], [3.879, 7.506, 22.352], [0.433, 2.996, 17.731], [7.379, 8.938, 23.878], [3.791, 8.608, 18.552], [5.635, 7.661, 18.225], [0.382, 3.686, 23.881], [7.317, 7.258, 20.198], [5.631, 10.088, 23.454], [9.132, 8.617, 22.063], [0.378, 6.128, 23.831], [8.924, 0.87, 19.748], [3.846, 7.28, 20.194], [9.134, 6.089, 21.87], [2.317, 0.906, 19.772], [2.125, 6.094, 21.872], [3.881, 3.689, 23.88], [3.851, 4.939, 18.841], [0.337, 8.334, 18.297], [0.38, 7.5, 22.356], [7.787, 9.687, 16.859], [7.62, 8.538, 18.436], [1.855, 3.977, 16.487], [0.381, 8.936, 23.882], [7.38, 6.13, 23.822], [5.223, 1.88, 17.922], [2.13, 4.838, 23.454], [7.379, 2.252, 22.356], [0.528, 7.243, 20.149], [2.198, 7.273, 18.126], [0.381, 2.252, 22.355], [5.63, 3.372, 22.06], [3.446, 3.342, 13.536], [3.626, 1.717, 15.864], [0.342, 1.714, 20.036], [5.633, 0.846, 21.874], [9.13, 4.837, 23.454], [0.378, 0.877, 23.826], [2.319, 2.189, 18.271], [10.058, 3.594, 14.063], [2.088, 10.317, 16.236], [8.924, 1.222, 14.49], [5.06, 1.284, 12.972], [3.691, 2.818, 11.51], [7.246, 3.474, 17.006], [4.398, 9.956, 17.007], [9.084, 5.61, 19.557], [9.156, 7.263, 17.977], [9.034, 1.736, 17.882], [5.934, 10.005, 12.531], [10.489, 5.339, 15.292], [1.69, 1.601, 12.072], [2.291, 7.682, 12.575], [7.384, 3.398, 14.564], [5.033, 7.062, 14.808], [9.52, 4.27, 16.879], [1.621, 2.422, 14.349]]}, "structure_after_r2SCAN": {"cell_angstrom": [10.5, 10.5, 29.0], "elements": "O Si O O O O O O O O O O O Si Si Si O O Si Si O O O O Si Si O Si Si O Si O Si O O O O Si O Si Si O O O Si O O O O O Si O O O O O O O Si O Si O Si O O Si Si Si Si O O O O Hf O O O Hf O O O Hf O O Hf O O Hf Hf O O Hf O O O O Hf O O O O Hf Hf O Hf O Hf Hf O Hf O O O Hf O O Hf O O Hf O O O Hf Hf O Hf O O O O Hf Hf O O Hf O O O O O Hf O O O Ca O O Bi Ca O Ca O O Bi Bi O O O Bi O Ca", "tags": "100110001110111100110010000011100110110001111101011010011110000111001100121121222111221122211111122121222221211212221121221121112212211221112221111111111111111111", "positions_angstrom": [[6.025, 1.226, 15.252], [8.002, 7.991, 6.004], [7.133, 3.147, 7.375], [7.989, 6.503, 9.422], [0.539, 4.383, 9.528], [8.863, 3.274, 5.467], [6.727, 7.056, 5.617], [1.797, 2.548, 8.454], [8.231, 8.325, 12.24], [4.825, 6.064, 12.838], [1.321, 6.778, 10.312], [3.029, 1.208, 6.54], [1.846, 9.531, 10.829], [4.784, 0.862, 16.191], [8.545, 2.815, 13.699], [2.254, 7.94, 10.915], [7.755, 9.486, 5.342], [6.931, 1.698, 5.118], [5.894, 5.285, 11.907], [2.774, 8.585, 13.722], [6.109, 5.636, 7.75], [7.339, 0.576, 7.478], [2.028, 10.042, 13.502], [2.779, 5.827, 8.355], [5.842, 5.8, 6.163], [6.678, 1.872, 8.245], [9.803, 2.257, 7.922], [6.895, 0.259, 5.919], [4.692, 8.96, 9.443], [7.38, 5.804, 12.331], [7.983, 7.016, 13.223], [10.271, 7.116, 8.135], [10.006, 3.238, 6.604], [4.407, 8.763, 13.591], [5.657, 3.702, 12.131], [5.298, 10.439, 5.922], [5.697, 5.582, 10.328], [8.452, 1.806, 10.789], [10.113, 4.796, 7.05], [2.876, 5.554, 6.756], [8.895, 7.682, 8.793], [7.258, 2.124, 9.727], [10.295, 9.965, 12.212], [5.151, 10.02, 10.569], [9.053, 9.395, 11.361], [8.297, 2.723, 12.09], [8.03, 8.326, 7.588], [2.84, 4.639, 10.745], [1.516, 6.285, 6.171], [6.9, 7.528, 14.321], [1.327, -0.023, 12.042], [4.183, 9.732, 8.087], [8.137, 0.233, 11.15], [0.881, 2.665, 5.955], [4.234, 6.1, 6.032], [9.352, 8.767, 9.911], [4.865, 4.003, 15.754], [3.62, 7.932, 10.086], [1.888, 5.364, 9.698], [3.01, 3.944, 6.562], [10.464, 6.344, 6.711], [6.355, 4.455, 5.347], [4.367, 0.51, 7.125], [9.337, 6.596, 13.935], [10.003, 2.009, 10.307], [6.383, 6.409, 9.139], [2.219, 2.569, 6.874], [7.271, 3.165, 5.762], [0.297, 2.818, 9.132], [5.877, 7.94, 9.046], [9.401, 7.14, 5.705], [5.075, 1.674, 8.028], [-0.089, 9.241, 16.103], [8.931, 9.914, 23.002], [3.704, 1.906, 19.879], [1.728, 9.574, 18.144], [5.431, 8.45, 21.608], [5.491, 5.941, 19.212], [1.931, 0.673, 21.422], [1.932, 3.199, 21.61], [7.182, 0.707, 23.378], [9.093, 0.234, 15.85], [0.638, 4.333, 18.853], [0.348, 1.439, 15.9], [7.18, 7.332, 21.898], [3.679, 5.958, 23.37], [6.872, 9.979, 19.034], [3.428, 3.405, 17.015], [1.931, 9.916, 23.003], [3.682, 8.766, 23.43], [8.929, 0.668, 21.419], [5.417, 0.835, 19.364], [7.148, 1.908, 19.804], [2.569, 8.093, 15.216], [6.72, 4.683, 18.483], [9.301, 9.315, 18.757], [5.195, 2.841, 14.029], [3.681, 0.708, 23.373], [1.931, 8.448, 21.611], [3.909, 9.906, 19.342], [5.432, 5.924, 21.417], [1.908, 5.773, 19.284], [3.681, 2.083, 21.903], [8.931, 3.194, 21.614], [5.431, 4.667, 22.999], [7.178, 3.518, 23.428], [3.68, 7.334, 21.9], [0.221, 2.754, 17.481], [7.18, 8.766, 23.425], [3.575, 8.411, 18.035], [5.44, 7.46, 17.73], [0.182, 3.515, 23.428], [7.126, 7.112, 19.738], [5.432, 9.917, 23.002], [8.933, 8.445, 21.61], [0.178, 5.956, 23.378], [8.693, 0.617, 19.314], [3.647, 7.155, 19.736], [8.934, 5.917, 21.417], [2.146, 0.671, 19.344], [1.925, 5.922, 21.42], [3.682, 3.517, 23.428], [3.678, 4.777, 18.52], [0.157, 8.149, 17.806], [0.18, 7.328, 21.904], [7.603, 9.53, 16.41], [7.436, 8.332, 17.936], [1.653, 3.844, 16.214], [0.182, 8.765, 23.43], [7.18, 5.959, 23.37], [5.069, 1.797, 17.562], [1.931, 4.666, 23.001], [7.18, 2.08, 21.904], [0.316, 7.073, 19.699], [1.979, 7.039, 17.682], [0.181, 2.08, 21.902], [5.431, 3.2, 21.608], [3.351, 3.361, 13.283], [3.514, 1.664, 15.51], [0.138, 1.519, 19.525], [5.434, 0.674, 21.421], [8.931, 4.665, 23.002], [0.179, 0.705, 23.374], [2.162, 1.911, 17.829], [9.92, 3.669, 14.031], [1.924, 10.345, 15.921], [8.717, 1.263, 14.193], [4.849, 1.244, 12.786], [3.604, 2.738, 11.287], [7.066, 3.253, 16.765], [4.281, 9.893, 16.651], [8.901, 5.422, 19.098], [8.986, 7.044, 17.435], [8.811, 1.51, 17.49], [5.911, 10.031, 12.539], [10.283, 5.368, 15.356], [1.628, 1.534, 11.945], [2.301, 7.627, 12.515], [7.24, 3.469, 14.407], [4.975, 6.87, 14.716], [9.289, 4.108, 16.828], [1.484, 2.548, 14.112]]}, "run_times": ["melt and quench of 2 cells with the learned potential PET-MAD, 64 runs (162 atoms): 3,067 to 6,773 s each on 4 vCPUs (AMD EPYC, Intel Xeon).", "r²SCAN relaxation, 128 runs (162 atoms): 112 to 903 s each on 16 vCPUs (AMD EPYC, Intel Xeon).", "HSE06 single point, 4 runs (162 atoms): 463 to 796 s each on 16 vCPUs (AMD EPYC)."]}